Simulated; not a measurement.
{"title": "A matched pair for the selective deposition of HfO₂: HfCl₄, with benzotriazole as the inhibitor, on W(110) and on Si₃N₄", "precursor": "HfCl₄ [hafnium tetrachloride]", "inhibitor": "benzotriazole", "co-reactant": "H₂O [water]", "series": ["Selective deposition: each precursor, after benzotriazole, on two surfaces. The first is bare W(110), and the second is amorphous Si₃N₄ with 4.3 NH₂ and 4.3 NH per nm²", "Selective deposition: HfCl₄ [hafnium tetrachloride], after each inhibitor, on two surfaces. The first is bare W(110), and the second is amorphous Si₃N₄ with 4.3 NH₂ and 4.3 NH per nm²"], "method": "Plane-wave PAW DFT, on periodic slabs. Learned potentials quenched any glass and proposed the poses and paths, and r²SCAN+rVV10 refined the lowest, so it gives the structures, bond lengths and charges. The other functionals' energies are single points on those structures, with hybrids only where the slab has a gap. A lower pose or path may exist, and only a few sorts of first reaction were searched. On a layer those were up to three sorts at what is left of the surface, and one attack on the inhibitor.", "known_errors": "Such calculations failed our test of whether they predict a measured selectivity. A kinetic rule, which we fixed beforehand, turned their energies into a call of growth on one surface, on the other, or with no selectivity. It was right for 22 of 50 published cases (44%), where always saying “no selectivity” is right for 25. Of the 25 selective cases it got 6 and had 3 backwards, and it called 9 of the other 25 selective. Where all the functionals agreed it was right for 19 of 38. On 24 further cases it got 11, as does that same guess. This tests the slabs, the energies and that rule together, and says nothing of any one energy's accuracy. The simpler comparisons of rates that are given here weren't tested themselves, and neither they nor the methods' agreement should be read as a forecast of whether or where a film grows. Each surface is one small, ideal patch, which is taken to stay as it is. A rate is that of the most reactive site that was found, however scarce, so a face with few such sites can seem as reactive as one with many. Steps, grain boundaries, dirt, later reactions, the precursor's decomposition in the gas and the growth of nuclei are left out, so a ratio of first steps' rates isn't a film's selectivity. This method's transition states missed our check against measurements: r²SCAN+rVV10 put 18 of 19, mostly of small molecules on silicon and metals, lower against the gas than experiments do, and was off by 0.38 eV on average (76% of their mean size, or 3.7 decades in a rate at 250 °C), and rev-vdW-DF2 by 0.30 eV (59%). A second check judged r²SCAN+rVV10's mean errors by pass marks that we fixed beforehand. Its measurements are mostly of small molecules, and its desorptions mostly of weakly bound ones, near 200 K. The 55 free-energy barriers to desorption from metals were 22% off, mostly too high, which passes, but is no better than guessing one value for all (rev-vdW-DF2 was 30% off, mostly too low, and misses). Without Au and Ag r²SCAN+rVV10's error is 32%, which would miss. The 31 on bare oxides and graphite were 18% off, which passes (rev-vdW-DF2 was 29% off, and misses). The 20 prefactors of desorption were 1.5 decades off, mostly too high, which only just passes, but is no better than guessing one value for all. The 16 free-energy barriers to a first reaction on metals were 26% off, mostly too low, which misses (rev-vdW-DF2 was 26% off, mostly too low, and misses). The 14 free-energy barriers to a layer's decomposition on metals were 51% off, mostly too high, which misses, and is no better than guessing one value for all (rev-vdW-DF2 was 50% off, and misses). The worst was four times too high, in a perfect layer that left its fragments no free site, and 3 more layers gave no value. The 10 chances that a precursor reacts at a collision were 4.2 decades off, too high in 8, which misses, and is no better than guessing one value for all (rev-vdW-DF2 was 4.0 decades off, too high in 8, and misses). About half of those references are our estimates from the dose that saturates a face, whereas the calculation is for its best site. The 12 chances that H₂ or CH₄ reacts at a collision with a metal were 1.6 decades off, too high in 12, which passes (rev-vdW-DF2 was 1.0 decades off, too high in 10, and passes). The 43 full layers' densities were 27% off, which misses. On metals the outcome was right for 42 of 43 molecules that react on heating, and 18 of 27 that leave whole, which misses. Another 5 of its slowest cases hadn't ended. No rate was checked for a precursor of Mo, Ru or Hf, on a native oxide, or for any precursor on a layer. The Si₃N₄ slab isn't in its lowest form. The values here count from the slab as it was prepared, unless they say otherwise.", "definitions": "Energies are electronic ones, in eV, with no zero-point term. A binding energy, a top and a reaction energy count from the surface and the molecule apart, and are negative where they lie lower. A reaction's top is its highest saddle, or what stands in for one, and its products may lie higher still. Its barrier is that top above the whole molecule's bound state, as it's given. No barrier was searched between that state and the gas or a path's start, so the desorption barrier is taken as the binding's size. A reaction's values are those of the site where its path was followed, and its product may lie lower at another. A table of the fastest reaction's rates takes each method's own fastest at each temperature. But on a layer each reaction's way in from the gas was followed too, and gives the top where it's the harder step. A layer's loss counts from the intact layer, with any co-reactant apart. It's that of one of the better-held molecules, so a weaker one may go sooner, and the last ones later. A method that has no value for it is given r²SCAN+rVV10's in the fates. Those and the uptakes are a freshly dosed layer's, before any co-reactant. A star marks what is bound to the surface, and ·H a molecule or ligand that has taken up a hydrogen.", "rates": {"about": "Rates are by transition-state theory, from each named method's energies on r²SCAN+rVV10's structures, with a value for each temperature. The spread is the range of the methods' logarithms. rev-vdW-DF2 and optB88-vdW are close kin, so their agreement shows little. Gases are ideal, with their translation, rigid rotation, symmetry number and spin. Calculated vibrations are r²SCAN+rVV10's harmonic ones, of the whole molecule and of the surface's light atoms that it engages. A small imaginary one counts as real, and any under 50 cm⁻¹ is raised to that. Vibrations from the clean face are r²SCAN+rVV10's harmonic ones for the same sort of state without the inhibitor, so they leave out any entropy that crowding takes. Estimated vibrations come from a rule of ours, which turns a gas's rigid motions into soft vibrations and is fitted to calculated ones, so their prefactors are only typical ones. On 919 calculated states, most of them outside that fit, it misses the free energy's thermal part by 12% on average (about 13-fold in a rate at 280 °C), and by far more with bulky ligands, so it's shifted to match a like calculated state where there is one. Every site is taken to cover 0.2 nm², to match the calculated one, to ignore its neighbours and to trap each molecule that strikes it while it's empty. Desorption follows from that by detailed balance. “At once” marks a constant over kT/h, about 10¹³ s⁻¹, where this theory fails and no spread is given. A reaction's rate is how fast an unreacted site is converted for good, if that were its only reaction. A product can fall back until its by-product leaves, or until a further step uses it up, which is assumed to take a second. Only the time that a site spends unreacted is counted, so a rate can exceed that step's. A layer's group that leaves as a molecule counts as lost only once it's in the gas. An H atom that splits off an arriving molecule on a metal is assumed not to return. The rate includes the wait for a molecule, so it can't exceed the collisions, and methods that all reach that limit may still differ on the barrier. Tunnelling, other conformers and a weakly bound molecule's free gliding are left out, so the spread isn't the whole error. These are single steps on an ideal face, and not rates of growth.", "celsius": [150, 250, 350], "pressures_Pa": {"precursor": 10, "inhibitor": 100, "co-reactant": 100}}, "surfaces": {"W(110)": {"is": "bare W(110)", "work_function_eV": {"r²SCAN+rVV10": 4.99}}, "Si₃N₄": {"is": "amorphous Si₃N₄ with 4.3 NH₂ and 4.3 NH per nm²", "note": "This is one patch of 1.2 nm² of one glass, whose sites differ from each other and from other patches'. Its top has tetrahedra that share an edge, which may be unusually reactive.", "slab's_band_edges_from_the_vacuum_eV": {"r²SCAN+rVV10": {"highest_filled": -4.53, "lowest_empty": -0.76}, "HSE06-D3(BJ)": {"highest_filled": -5.15, "lowest_empty": -0.75}}}}, "precursor_on_the_clean_surfaces": {"W(110)": {"cell": "1.13 nm², 64 atoms before the gas, 3×3 k-points and 510 eV", "whole_molecule": {"held_by": "4 bonds between its Hf and the face's W and 3 bonds between its Cl and the face's W", "shortest_distances_Å": {"its Hf to the face's W": 2.76, "its Cl to the face's W": 2.51}, "its_most_stretched_bond": "Hf–Cl, by 10%", "bader_charge_of_the_bound_molecule_e": -0.65, "binding_energy_eV": {"r²SCAN+rVV10": -3.09, "rev-vdW-DF2": -2.74, "optB88-vdW": -2.7, "spread": "0.39 eV (13%)"}, "vibrations": "calculated", "desorption": {"log10_prefactor_per_second_at_250_C": 17.4, "log10_rate_constant_per_second": {"r²SCAN+rVV10": [-18.1, -11.3, -6.7], "rev-vdW-DF2": [-14.0, -8.0, -3.9], "optB88-vdW": [-13.5, -7.6, -3.6], "spread": [4.6, 3.7, 3.1]}}}, "fastest_reaction_by_r²SCAN+rVV10_at_250_C": {"equation": "HfCl₄ → HfCl₃* + Cl*", "doubts": ["Some of these results are doubtful; see the notes after them."], "sort": "scission of its Hf–Cl bond", "lengths_at_its_top_Å": {"Hf–Cl, parting": 3.27}, "bader_charge_of_the_gas's_atoms_at_its_end_e": -1.16, "barrier_eV": {"r²SCAN+rVV10": 0.07, "rev-vdW-DF2": 0.12, "optB88-vdW": 0.26, "spread": "0.19 eV"}, "top_eV": {"r²SCAN+rVV10": -3.02, "rev-vdW-DF2": -2.62, "optB88-vdW": -2.44, "spread": "0.58 eV (19%)"}, "reaction_energy_eV": {"rev-vdW-DF2": -2.66, "optB88-vdW": -2.48}, "vibrations": "calculated", "log10_prefactor_per_second_at_250_C": 12.2, "notes_on_the_results": {"doubts": ["By r²SCAN+rVV10 at 250 °C its product mostly falls back, so its rate rests on the assumed further step, and would be higher if that is quicker, as when its parts move apart on the metal or one of them desorbs."]}}, "log10_rate_of_the_fastest_reaction_per_site_per_second": {"r²SCAN+rVV10": [-0.8, -0.7, -0.6], "rev-vdW-DF2": [-1.3, -1.1, -1.0], "optB88-vdW": [-3.1, -2.6, -2.2], "spread": [2.3, 1.9, 1.6]}}, "Si₃N₄": {"cell": "1.16 nm², 105 atoms before the gas, 1×1 k-points and 510 eV", "whole_molecule": {"held_by": "2 bonds between its Hf and the face's N and 1 hydrogen bond between its Cl and the face's H", "shortest_distances_Å": {"its Hf to the face's N": 2.32, "its Cl to the face's H": 2.37}, "its_most_stretched_bond": "Hf–Cl, by 7%", "bader_charge_of_the_bound_molecule_e": -0.2, "binding_energy_eV": {"r²SCAN+rVV10": -2.08, "rev-vdW-DF2": -1.84, "optB88-vdW": -2.03, "HSE06-D3(BJ)": -2.35, "ωB97M-V": -2.29, "spread": "0.51 eV (25%)"}, "vibrations": "calculated", "desorption": {"log10_prefactor_per_second_at_250_C": 17.7, "log10_rate_constant_per_second": {"r²SCAN+rVV10": [-5.6, -1.1, 1.9], "rev-vdW-DF2": [-2.8, 1.1, 3.8], "optB88-vdW": [-5.0, -0.7, 2.3], "HSE06-D3(BJ)": [-8.9, -3.8, -0.3], "ωB97M-V": [-8.2, -3.2, 0.1], "spread": [6.1, 4.9, 4.1]}}}, "fastest_reaction_by_r²SCAN+rVV10_at_250_C": {"equation": "N–H* + HfCl₄ → N–HfCl₃* + HCl", "sort": "exchange of its Cl with the face's N–H", "lengths_at_its_top_Å": {"N–H, parting": 1.52, "Hf–Cl, parting": 4.18, "Hf–N, forming": 2.13}, "barrier_eV": {"r²SCAN+rVV10": 0.79, "rev-vdW-DF2": 0.77, "optB88-vdW": 0.8, "HSE06-D3(BJ)": 0.85, "ωB97M-V": 0.97, "spread": "0.20 eV (25%)"}, "top_eV": {"r²SCAN+rVV10": -1.29, "rev-vdW-DF2": -1.07, "optB88-vdW": -1.22, "HSE06-D3(BJ)": -1.5, "ωB97M-V": -1.33, "spread": "0.43 eV (33%)"}, "reaction_energy_with_the_by_product_in_the_gas_eV": {"r²SCAN+rVV10": -0.81, "rev-vdW-DF2": -0.64, "optB88-vdW": -0.76, "HSE06-D3(BJ)": -1.02, "ωB97M-V": -0.99, "spread": "0.38 eV (47%)"}, "desorption_barrier_of_the_by_product_eV": {"r²SCAN+rVV10": 0.48, "rev-vdW-DF2": 0.44, "optB88-vdW": 0.48, "HSE06-D3(BJ)": 0.49, "ωB97M-V": 0.37, "spread": "0.12 eV (25%)"}, "vibrations": "calculated", "log10_prefactor_per_second_at_250_C": 12.0}, "log10_rate_of_the_fastest_reaction_per_site_per_second": {"r²SCAN+rVV10": [2.4, 4.0, 4.1], "rev-vdW-DF2": [3.1, 4.1, 4.1], "optB88-vdW": [2.3, 4.0, 4.1], "HSE06-D3(BJ)": [1.6, 3.9, 4.1], "ωB97M-V": [1.7, 3.7, 4.0], "spread": [1.5, 0.4, 0.1]}}}, "inhibitor_on_the_clean_surfaces": {"W(110)": {"cell": "1.13 nm², 64 atoms before the gas, 3×3 k-points and 510 eV", "whole_molecule": {"held_by": "8 bonds between its C and the face's W and 4 bonds between its N and the face's W", "shortest_distances_Å": {"its C to the face's W": 2.2, "its N to the face's W": 2.17}, "its_most_stretched_bond": "N–N, by 13%", "bader_charge_of_the_bound_molecule_e": -1.95, "binding_energy_eV": {"r²SCAN+rVV10": -4.29, "rev-vdW-DF2": -3.74, "optB88-vdW": -3.42, "spread": "0.87 eV (20%)"}, "vibrations": "calculated", "desorption": {"log10_prefactor_per_second_at_250_C": 19.8, "log10_rate_constant_per_second": {"r²SCAN+rVV10": [-32.0, -22.1, -15.4], "rev-vdW-DF2": [-25.4, -16.8, -10.9], "optB88-vdW": [-21.7, -13.7, -8.4], "spread": [10.3, 8.4, 7.0]}}}, "fastest_reaction_by_r²SCAN+rVV10_at_250_C": {"equation": "benzotriazole → C₆H₅N₃*, with its ring open", "sort": "scission of its N–N bond", "lengths_at_its_top_Å": {"N–N, parting": 1.84}, "bader_charge_of_the_gas's_atoms_at_its_end_e": -2.5, "barrier_eV": {"r²SCAN+rVV10": 0.13, "rev-vdW-DF2": 0.08, "optB88-vdW": 0.05, "spread": "0.08 eV (62%)"}, "top_eV": {"r²SCAN+rVV10": -4.16, "rev-vdW-DF2": -3.66, "optB88-vdW": -3.37, "spread": "0.79 eV (19%)"}, "vibrations": "calculated", "log10_prefactor_per_second_at_250_C": 13.3}, "log10_rate_of_the_fastest_reaction_per_site_per_second": {"r²SCAN+rVV10": [5.4, 5.3, 5.3], "rev-vdW-DF2": [5.4, 5.3, 5.3], "optB88-vdW": [5.4, 5.3, 5.3], "spread": [0.0, 0.0, 0.0]}, "other_reactions": [{"equation": "benzotriazole → C₆H₄N₃* + H*, by C–H scission"}]}, "Si₃N₄": {"cell": "1.16 nm², 105 atoms before the gas, 1×1 k-points and 510 eV", "whole_molecule": {"held_by": "1 hydrogen bond between its H and the face's N and 1 hydrogen bond between its N and the face's H", "shortest_distances_Å": {"its H to the face's N": 1.96, "its N to the face's H": 2.17}, "bader_charge_of_the_bound_molecule_e": -0.03, "binding_energy_eV": {"r²SCAN+rVV10": -1.09, "rev-vdW-DF2": -1.03, "optB88-vdW": -1.2, "HSE06-D3(BJ)": -1.16, "ωB97M-V": -1.14, "spread": "0.17 eV (16%)"}, "vibrations": "calculated", "desorption": {"log10_prefactor_per_second_at_250_C": 17.1, "log10_rate_constant_per_second": {"r²SCAN+rVV10": [5.5, 7.7, 9.2], "rev-vdW-DF2": [6.1, 8.2, 9.7], "optB88-vdW": [4.1, 6.7, 8.3], "HSE06-D3(BJ)": [4.5, 7.0, 8.6], "ωB97M-V": [4.8, 7.2, 8.8], "spread": [2.0, 1.5, 1.4]}}}, "fastest_reaction_by_r²SCAN+rVV10_at_250_C": {"equation": "NH₂* + benzotriazole → C₆H₄N₃* + NH₃", "doubts": ["Some of these results are doubtful; see the notes after them."], "sort": "condensation of its N–H with the face's N–H group", "lengths_at_its_top_Å": {"N–H, parting": 2.52, "H–N, forming": 1.01, "Si–N, forming": 1.85}, "barrier_eV": {"r²SCAN+rVV10": 1.17, "rev-vdW-DF2": 1.13, "optB88-vdW": 1.16, "HSE06-D3(BJ)": 1.26, "ωB97M-V": 1.22, "spread": "0.13 eV (11%)"}, "top_eV": {"r²SCAN+rVV10": 0.09, "rev-vdW-DF2": 0.1, "optB88-vdW": -0.04, "HSE06-D3(BJ)": 0.09, "ωB97M-V": 0.08, "spread": "0.14 eV"}, "desorption_barrier_of_the_by_product_eV": {"r²SCAN+rVV10": 0.53, "rev-vdW-DF2": 0.49, "optB88-vdW": 0.54, "HSE06-D3(BJ)": 0.54, "ωB97M-V": 0.52, "spread": "0.05 eV (9%)"}, "vibrations": "calculated", "log10_prefactor_per_second_at_250_C": 12.9, "notes_on_the_results": {"doubts": ["Its saddle is very loose, or another motion's."]}}, "log10_rate_of_the_fastest_reaction_per_site_per_second": {"r²SCAN+rVV10": [-1.5, -0.8, -0.6], "rev-vdW-DF2": [-1.5, -1.0, -0.7], "optB88-vdW": [-1.0, 0.4, 0.5], "HSE06-D3(BJ)": [-2.2, -0.9, -0.6], "ωB97M-V": [-1.8, -0.8, -0.5], "spread": [1.2, 1.4, 1.2]}, "other_reactions": [{"equation": "benzotriazole → C₆H₄N₃* + H*, by N–H scission, opening one of the face's Si–N bonds", "notes_on_the_results": {"doubts": ["At 250 °C its product mostly falls back."]}}]}}, "inhibitor_layers": {"W(110)": {"form": "a layer of C₆H₅N₃ from benzotriazole, held by N–W and C–W bonds (benzotriazole → C₆H₅N₃*)", "molecules_in_the_cell": 3, "molecules_per_nm2": 2.0, "height_Å": 3.4, "bonds_to_the_face": {"C–W": {"for_each_molecule": 7.0, "mean_Å": 2.44}, "N–W": {"for_each_molecule": 6.0, "mean_Å": 2.15}}, "share_of_the_face_hidden_from_above": 0.83, "widest_opening_from_above_Å": 2.2, "widest_opening_with_one_missing_Å": 6.3, "energy_of_adding_the_first_eV": {"r²SCAN+rVV10": -6.11, "rev-vdW-DF2": -5.5, "optB88-vdW": -5.25, "spread": "0.86 eV (14%)"}}, "Si₃N₄": {"form": "a layer of C₆H₄N₃ from benzotriazole, held by N–Si bonds, in place of some of the face's NH₂ (benzotriazole + NH₂* → C₆H₄N₃* + NH₃)", "molecules_in_the_cell": 4, "molecules_per_nm2": 3.4, "height_Å": 5.2, "bonds_to_the_face": {"N–Si": {"for_each_molecule": 1.0, "mean_Å": 1.82}}, "hydrogen_bonds": {"the face's N–H to its N": {"for_each_molecule": 1.0, "mean_Å": 2.01}}, "share_of_the_face_hidden_from_above": 0.81, "widest_opening_from_above_Å": 2.6, "widest_opening_with_one_missing_Å": 3.7, "face's_protons_left_in_the_cell": {"N–H": 7}, "energy_of_adding_the_first_eV": {"r²SCAN+rVV10": -0.5, "rev-vdW-DF2": -0.49, "optB88-vdW": -0.61, "HSE06-D3(BJ)": -0.56, "ωB97M-V": -0.54, "spread": "0.12 eV (24%)"}, "loss_by_heat": {"equation": "C₆H₄N₃* + H* → benzotriazole", "doubts": ["Some of these results are doubtful; see the notes after them."], "top_eV": {"r²SCAN+rVV10": 3.16, "rev-vdW-DF2": 2.97, "optB88-vdW": 2.95, "HSE06-D3(BJ)": 3.22, "ωB97M-V": 3.17, "spread": "0.27 eV (9%)"}, "reaction_energy_with_the_by_product_in_the_gas_eV": {"r²SCAN+rVV10": 3.75, "rev-vdW-DF2": 3.48, "optB88-vdW": 3.74, "HSE06-D3(BJ)": 3.89, "ωB97M-V": 3.9, "spread": "0.42 eV (11%)"}, "vibrations": "calculated", "log10_rate_per_molecule_per_second": {"r²SCAN+rVV10": [-28.1, -19.4, -13.6], "rev-vdW-DF2": [-24.3, -16.5, -11.4], "optB88-vdW": [-27.7, -19.0, -13.2], "HSE06-D3(BJ)": [-30.2, -21.1, -15.0], "ωB97M-V": [-30.6, -21.4, -15.2], "spread": [6.3, 4.9, 3.8]}, "notes_on_the_results": {"doubts": ["Its path passes through a minimum at -0.18 eV in r²SCAN+rVV10, and its rate includes the wait there, with another state's vibrations standing in for that minimum's.", "Its saddle is very loose, or another motion's.", "The layer is crowded, in that its weakest molecule gains 0.5 eV less than a lone one in r²SCAN+rVV10. Any one molecule's loss can relieve that, so a fast loss may only thin the layer."]}}, "loss_by_H₂O": {"equation": "C₆H₄N₃* + H₂O → benzotriazole + OH*", "doubts": ["Some of these results are doubtful; see the notes after them."], "top_eV": {"r²SCAN+rVV10": 1.11, "rev-vdW-DF2": 1.13, "optB88-vdW": 1.09, "HSE06-D3(BJ)": 1.26, "ωB97M-V": 1.12, "spread": "0.17 eV (15%)"}, "reaction_energy_with_the_by_product_in_the_gas_eV": {"r²SCAN+rVV10": -0.33, "rev-vdW-DF2": -0.32, "optB88-vdW": -0.14, "HSE06-D3(BJ)": -0.17, "ωB97M-V": -0.24, "spread": "0.19 eV (58%)"}, "vibrations": "calculated", "log10_rate_per_molecule_per_second": {"r²SCAN+rVV10": [-13.1, -10.5, -8.6], "rev-vdW-DF2": [-13.4, -10.7, -8.8], "optB88-vdW": [-12.9, -10.3, -8.5], "HSE06-D3(BJ)": [-14.9, -11.9, -9.8], "ωB97M-V": [-13.3, -10.6, -8.7], "spread": [2.0, 1.6, 1.3]}, "notes_on_the_results": {"doubts": ["One of its bonds parts where no saddle was located, so its saddle is that of another stage.", "The layer is crowded, in that its weakest molecule gains 0.5 eV less than a lone one in r²SCAN+rVV10. Any one molecule's loss can relieve that, so a fast loss may only thin the layer."]}}}}, "precursor_on_a_full_layer": {"W(110)": {"cell": "1.48 nm², with 126 atoms in the slab and its layer, 2×2 k-points and a cutoff of 510 eV", "whole_molecule": {"held_by": "bonding of its Hf to an inhibitor's N and hydrogen bonding of its Cl to an inhibitor's H", "shortest_distances_Å": {"its Cl to an inhibitor's H": 2.3, "its Hf to an inhibitor's N": 2.18}, "height_of_its_Hf_above_the_undisturbed_layer's_highest_heavy_atom_Å": -0.1, "bader_charge_of_the_bound_molecule_e": -0.23, "binding_energy_eV": {"r²SCAN+rVV10": -1.43, "rev-vdW-DF2": -1.16, "optB88-vdW": -1.38, "spread": "0.27 eV (19%)"}, "vibrations": "estimated", "desorption": {"log10_prefactor_per_second_at_250_C": 18.3, "log10_rate_constant_per_second": {"r²SCAN+rVV10": [2.0, 5.1, 7.2], "rev-vdW-DF2": [5.2, 7.7, 9.4], "optB88-vdW": [2.5, 5.6, 7.6], "spread": [3.2, 2.6, 2.2]}}}, "fastest_reaction_by_r²SCAN+rVV10_at_250_C": {"equation": "HfCl₄ → HfCl₃* + Cl*", "sort": "scission of its Hf–Cl bond", "lengths_at_its_top_Å": {"Hf–Cl, parting": 2.65}, "barrier_eV": {"r²SCAN+rVV10": 0.26, "rev-vdW-DF2": 0.27, "optB88-vdW": 0.31, "spread": "0.05 eV (19%)"}, "top_eV": {"r²SCAN+rVV10": -1.17, "rev-vdW-DF2": -0.89, "optB88-vdW": -1.07, "spread": "0.28 eV (24%)"}, "reaction_energy_eV": {"r²SCAN+rVV10": -1.96, "rev-vdW-DF2": -1.69, "optB88-vdW": -1.81, "spread": "0.27 eV (14%)"}, "vibrations": "from the clean face and estimated", "log10_prefactor_per_second_at_250_C": 13.1}, "log10_rate_of_the_fastest_reaction_per_site_per_second": {"r²SCAN+rVV10": [4.2, 3.8, 1.3], "rev-vdW-DF2": [4.1, 1.5, -0.9], "optB88-vdW": [4.1, 2.7, 0.1], "spread": [0.1, 2.3, 2.2]}, "other_reactions": [{"equation": "[C₆H₄N₃]H* + HfCl₄ → [C₆H₄N₃]HfCl₃* + HCl, where the inhibitor's group is in square brackets", "doubts": ["Some of these results are doubtful; see the notes after them."], "r²SCAN+rVV10": {"reaction_energy_with_the_by_product_in_the_gas_eV": 0.17}, "notes_on_the_results": {"doubts": ["Its saddle wasn't followed down to the reactants and the products."]}}]}, "Si₃N₄": {"cell": "1.16 nm², with 145 atoms in the slab and its layer, 1×1 k-points and a cutoff of 510 eV", "whole_molecule": {"held_by": "no bond or hydrogen bond, going by distances", "shortest_distances_Å": {"its Hf to an inhibitor's C": 2.93}, "height_of_its_Hf_above_the_undisturbed_layer's_highest_heavy_atom_Å": 0.5, "bader_charge_of_the_bound_molecule_e": -0.06, "binding_energy_eV": {"r²SCAN+rVV10": -0.66, "rev-vdW-DF2": -0.51, "optB88-vdW": -0.76, "HSE06-D3(BJ)": -0.77, "ωB97M-V": -0.77, "spread": "0.26 eV (39%)"}, "vibrations": "estimated", "desorption": {"log10_prefactor_per_second_at_250_C": 16.5, "log10_rate_constant_per_second": {"r²SCAN+rVV10": [10.0, 11.2, 12.1], "rev-vdW-DF2": [11.7, 12.6, "at once"], "optB88-vdW": [8.8, 10.3, 11.2], "HSE06-D3(BJ)": [8.7, 10.2, 11.2], "ωB97M-V": [8.7, 10.2, 11.2], "spread": [3.0, 2.4, null]}}}, "fastest_reaction_by_r²SCAN+rVV10_at_250_C": {"equation": "[C₆H₄N₃]* + HfCl₄ → Cl* + [C₆H₄N₃]HfCl₃, where the inhibitor's group is in square brackets", "sort": "an attack at the N that anchors the inhibitor, with a ligand going to the face's Si", "lengths_at_its_top_Å": {"Hf–Cl, parting": 2.62, "N–Si, parting": 2.52, "Hf–N, forming": 2.41, "Cl–Si, forming": 2.3}, "barrier_eV": {"r²SCAN+rVV10": 1.9, "rev-vdW-DF2": 1.89, "optB88-vdW": 1.89, "HSE06-D3(BJ)": 1.86, "ωB97M-V": 1.79, "spread": "0.11 eV (6%)"}, "top_eV": {"r²SCAN+rVV10": 1.25, "rev-vdW-DF2": 1.38, "optB88-vdW": 1.14, "HSE06-D3(BJ)": 1.09, "ωB97M-V": 1.02, "spread": "0.36 eV (29%)"}, "reaction_energy_with_the_by_product_in_the_gas_eV": {"r²SCAN+rVV10": 0.28, "rev-vdW-DF2": 0.26, "optB88-vdW": 0.42, "HSE06-D3(BJ)": 0.27, "ωB97M-V": 0.33, "spread": "0.16 eV (57%)"}, "desorption_barrier_of_the_by_product_eV": {"r²SCAN+rVV10": 0.51, "rev-vdW-DF2": 0.28, "optB88-vdW": 0.74, "HSE06-D3(BJ)": 0.69, "ωB97M-V": 0.82, "spread": "0.54 eV (106%)"}, "vibrations": "estimated", "log10_prefactor_per_second_at_250_C": 10.8}, "log10_rate_of_the_fastest_reaction_per_site_per_second": {"r²SCAN+rVV10": [-16.9, -14.0, -12.0], "rev-vdW-DF2": [-18.4, -15.3, -13.1], "optB88-vdW": [-15.6, -12.9, -11.1], "HSE06-D3(BJ)": [-15.1, -12.5, -10.8], "ωB97M-V": [-14.2, -11.9, -10.3], "spread": [4.2, 3.4, 2.8]}}}, "precursor_on_a_layer_with_one_molecule_missing": {"W(110)": {"cell": "1.48 nm², with 112 atoms in the slab and its layer, 2×2 k-points and a cutoff of 510 eV", "not_searched": ["No further reaction was searched, since in the learned potential the precursor reacts freely with the face itself."], "whole_molecule": {"held_by": "bonding of its Hf to the face's W and bonding of its Cl to the face's W", "shortest_distances_Å": {"its Cl to the face's W": 2.52, "its Hf to the face's W": 2.73}, "height_of_its_Hf_above_the_undisturbed_layer's_highest_heavy_atom_Å": 0.1, "bader_charge_of_the_bound_molecule_e": -0.78, "binding_energy_eV": {"r²SCAN+rVV10": -3.23, "rev-vdW-DF2": -2.88, "optB88-vdW": -2.9, "spread": "0.35 eV (11%)"}, "vibrations": "estimated", "desorption": {"log10_prefactor_per_second_at_250_C": 18.3, "log10_rate_constant_per_second": {"r²SCAN+rVV10": [-19.4, -12.2, -7.3], "rev-vdW-DF2": [-15.3, -8.8, -4.5], "optB88-vdW": [-15.5, -9.1, -4.7], "spread": [4.1, 3.4, 2.8]}}}, "fastest_reaction_by_r²SCAN+rVV10_at_250_C": {"equation": "HfCl₄ → HfCl₃* + Cl*", "doubts": ["Some of these results are doubtful; see the notes after them."], "sort": "scission of its Hf–Cl bond", "lengths_at_its_top_Å": {"Hf–Cl, parting": 3.3}, "barrier_eV": {"r²SCAN+rVV10": 0.45, "rev-vdW-DF2": 0.42, "optB88-vdW": 0.45, "spread": "0.03 eV (7%)"}, "reaction_energy_eV": {"r²SCAN+rVV10": -2.83, "rev-vdW-DF2": -2.47, "optB88-vdW": -2.45, "spread": "0.38 eV (13%)"}, "vibrations": "from the clean face and estimated", "log10_prefactor_per_second_at_250_C": 13.1, "notes_on_the_results": {"doubts": ["By r²SCAN+rVV10 at 250 °C its product mostly falls back, so its rate rests on the assumed further step, and would be higher if that is quicker, as when its parts move apart on the metal or one of them desorbs."]}}, "log10_rate_of_the_fastest_reaction_per_site_per_second": {"r²SCAN+rVV10": [-4.8, -3.8, -3.1], "rev-vdW-DF2": [-4.9, -3.9, -3.2], "optB88-vdW": [-5.4, -4.3, -3.5], "spread": [0.6, 0.5, 0.4]}}, "Si₃N₄": {"cell": "1.16 nm², with 135 atoms in the slab and its layer, 1×1 k-points and a cutoff of 510 eV", "whole_molecule": {"held_by": "bonding of its Hf to an inhibitor's N, bonding of its Hf to the face's N and hydrogen bonding of its Cl to the face's H", "shortest_distances_Å": {"its Cl to the face's H": 2.43, "its Hf to the face's N": 2.54, "its Hf to an inhibitor's N": 2.23}, "height_of_its_Hf_above_the_undisturbed_layer's_highest_heavy_atom_Å": -3.3, "bader_charge_of_the_bound_molecule_e": -0.14, "binding_energy_eV": {"r²SCAN+rVV10": -1.3, "rev-vdW-DF2": -1.07, "optB88-vdW": -1.39, "HSE06-D3(BJ)": -1.55, "ωB97M-V": -1.58, "spread": "0.51 eV (39%)"}, "vibrations": "estimated", "desorption": {"log10_prefactor_per_second_at_250_C": 18.8, "log10_rate_constant_per_second": {"r²SCAN+rVV10": [3.4, 6.3, 8.3], "rev-vdW-DF2": [6.0, 8.5, 10.1], "optB88-vdW": [2.2, 5.4, 7.5], "HSE06-D3(BJ)": [0.3, 3.9, 6.3], "ωB97M-V": [0.0, 3.6, 6.0], "spread": [6.0, 4.9, 4.1]}}}, "fastest_reaction_by_r²SCAN+rVV10_at_250_C": {"equation": "[C₆H₄N₃]* + HfCl₄ → Cl* + [C₆H₄N₃]HfCl₃, where the inhibitor's group is in square brackets", "doubts": ["Some of these results are doubtful; see the notes after them."], "sort": "an attack at the N that anchors the inhibitor, with a ligand going to the face's Si", "lengths_at_its_top_Å": {"Hf–Cl, parting": 2.64, "N–Si, parting": 2.63, "Hf–N, forming": 3.01, "Cl–Si, forming": 2.21}, "barrier_eV": {"r²SCAN+rVV10": 0.75, "rev-vdW-DF2": 0.71, "optB88-vdW": 0.75, "HSE06-D3(BJ)": 0.74, "ωB97M-V": 0.72, "spread": "0.04 eV (5%)"}, "reaction_energy_with_the_by_product_in_the_gas_eV": {"r²SCAN+rVV10": 0.25, "rev-vdW-DF2": 0.26, "optB88-vdW": 0.37, "HSE06-D3(BJ)": 0.24, "ωB97M-V": 0.26, "spread": "0.13 eV (52%)"}, "desorption_barrier_of_the_by_product_eV": {"r²SCAN+rVV10": 1.14, "rev-vdW-DF2": 1.0, "optB88-vdW": 1.4, "HSE06-D3(BJ)": 1.42, "ωB97M-V": 1.36, "spread": "0.42 eV (37%)"}, "vibrations": "estimated", "log10_prefactor_per_second_at_250_C": 13.1, "notes_on_the_results": {"doubts": ["Its saddle wasn't followed down to the reactants and the products.", "Its saddle is so flat that the precursor's and the reacting atoms' vibrations show no unstable mode, so it may be only a shoulder."]}}, "log10_rate_of_the_fastest_reaction_per_site_per_second": {"r²SCAN+rVV10": [1.9, 2.9, 2.4], "rev-vdW-DF2": [2.1, 1.5, 1.0], "optB88-vdW": [-0.7, 2.1, 2.5], "HSE06-D3(BJ)": [-1.0, 2.9, 3.5], "ωB97M-V": [-1.6, 2.5, 3.4], "spread": [3.7, 1.4, 2.5]}}}, "comparison": {"about": "These are calculated steps on ideal slabs, and no forecast of whether or where a film grows, even where the methods agree. A rule that we built on such steps called 22 of 50 published cases of selective deposition rightly (44%), where always saying “no selectivity” gets 25. What follows comes from the same states as the rates above. The precursor's uptake is how often an empty site gains it for at least a second. Where the bound molecule stays that long, every collision is assumed to count, less any that a calculated saddle before that state turns back. Otherwise it's the collisions times the chance of its likeliest reaction that leaves its central atom there. It has a range where a product can fall back or carry that atom off, or where the whole molecule, if it ignored its neighbours, would fill most sites but leaves within a second, as the further step that uses that state up takes a second or no time. Where r²SCAN+rVV10 has a by-product leave within that second, its calculated exit is the further step, and gives no range. By our own criterion the inhibitor stays where a lone molecule takes the layer's form within 100 s at 100 Pa, and then can't return to the gas within a second. A form that loses an H to a metal, or an acidic one to a bare metallic nitride's N or a metal's adsorbed O (whose hop to the metal is assumed), stays instead unless it's over 0.2 eV uphill in free energy, with that H adsorbed or gone as H₂ at 0.1 Pa, and always where we lack the H's energy. The layer is then taken to be complete, unless heat removes one of its molecules, or takes one over the top of a scission on a metal (other than a β hydrogen's), within a second, which may only thin it, and the precursor then has no rate. Nor has it where a form that wouldn't last crosses such a top, or loses one of two fragments other than H, sooner than it returns to the gas. Otherwise, where no form stays the surface is taken to be clean, though a few molecules may still break there, and where only another form does, whose layer wasn't calculated, the precursor has no rate. A layer is full by our own cut-off on what a further molecule gains, and a missing molecule's site is as it was before the inhibitor came. Further bonds, cross-links and reactions of a molecule's leftover ligands are left out, and only a few sorts of loss were searched. A form that has given off a by-product is assumed not to return, though on a hydroxylated oxide it might, by taking a neighbouring OH's proton.", "the_inhibitor's_fate": {"W(110)": {"note": "These leave out its decomposition, which has no calculated rate.", "r²SCAN+rVV10": ["stays unless it decomposes", "stays unless it decomposes", "stays unless it decomposes"], "rev-vdW-DF2": ["stays unless it decomposes", "stays unless it decomposes", "stays unless it decomposes"], "optB88-vdW": ["stays unless it decomposes", "stays unless it decomposes", "stays unless it decomposes"]}, "Si₃N₄": {"r²SCAN+rVV10": ["stays", "stays", "stays"], "rev-vdW-DF2": ["stays", "stays", "stays"], "optB88-vdW": ["stays", "stays", "stays"], "HSE06-D3(BJ)": ["reacts too slowly to stay", "stays", "stays"], "ωB97M-V": ["stays", "stays", "stays"]}}, "log10_of_the_precursor's_uptake_on_W(110)_over_that_on_Si₃N₄": {"without the inhibitor": {"r²SCAN+rVV10": [0.0, 0.0, 0.0], "rev-vdW-DF2": [0.0, 0.0, 0.0], "optB88-vdW": [0.0, 0.0, 0.0], "spread": [0.0, 0.0, 0.0]}}, "at_250_C": {"the inhibitor": "By r²SCAN+rVV10, on W(110) the inhibitor stays unless it decomposes, and on Si₃N₄ it stays. On W(110) one more molecule would still lower the free energy, by about 1.3 eV, so a real layer is probably denser, and may block better. On W(110) no rate is given for the layer's loss by heat or H₂O.", "without the inhibitor": "By r²SCAN+rVV10, on W(110) the precursor binds by 3.1 eV and stays, and is assumed to be taken up at every collision, which is an upper limit, as any barrier on its way in is left out. On Si₃N₄ the precursor binds by 2.1 eV and stays, and is assumed to be taken up at every collision, which is an upper limit, as any barrier on its way in is left out. Its calculated uptake is within tenfold on the two by all 3 methods. It's over 1 s⁻¹ on both by all 3 methods."}}}